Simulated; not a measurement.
{"formula": "PdIBr4", "space_group": "P-1", "property": "Bader charges", "method": {"name": "r²SCAN+rVV10, with Bader's analysis of the density", "program": "our DFT code", "known_error": "In our tests on over 100 crystals, our DFT code's and VASP's mean charges of an element differed by 0.01 e in the median, and by about 0.3 e at most, in perchlorates, where our DFT code's match a calculation with all the electrons."}, "notes": ["A Bader charge is not an oxidation state: in a salt it's usually smaller, and in an alloy it also counts how the atoms share the space.", "Our own script averages the atoms' charges, and gives any maximum of the density on a bond between two like atoms of a non-metal or metalloid to those atoms.", "The values leave out spin–orbit coupling.", "The remaining notes are on the crystal's structure and ground state.", "Without a U, the gap in r²SCAN+rVV10 of a compound with moments on an open d shell can be several times too narrow.", "r²SCAN+rVV10 can choose the wrong magnetic order, or give one to a crystal that really has none."], "caution": "The crystal's structure or ground state is in some doubt; see the notes after the results.", "structure": {"cell": {"a": 6.594, "b": 7.207, "c": 9.022, "alpha": 70.22, "beta": 79.82, "gamma": 82.84}, "sites": [["Pd", "2i", 0.2299, 0.4692, 0.1098], ["I", "2i", 0.1981, 0.8912, 0.339], ["Br", "2i", 0.0078, 0.3806, 0.7051], ["Br", "2i", 0.0967, 0.7307, 0.8832], ["Br", "2i", 0.3664, 0.2119, 0.3507], ["Br", "2i", 0.4499, 0.3116, 0.9266]], "relaxed_in": "r²SCAN+rVV10", "starting_structure": "a calculated one from the Alexandria database"}, "values": {"mean_charges_e": {"Pd": 0.65, "I": 0.3, "Br": -0.24}, "mean_basin_volumes_Å3": {"Pd": 15.5, "I": 40.7, "Br": 33.1}}, "ground_state": {"method": "r²SCAN+rVV10", "program": "our DFT code", "energy_above_hull_meV_per_atom": 52, "magnetic_order": "antiferromagnetic", "kind_of_order_is_decided_in_this_method": false}, "notes_on_the_results": {"notes": ["The basins leave out 5% of the cell, where the density is under 0.001 electrons per bohr³.", "The remaining notes are on the crystal's structure and ground state.", "The crystal's relaxation began in space group C2/c with 12 atoms in the primitive cell, and didn't keep that symmetry.", "The magnetic order is undecided, since the lowest states are too close to rank with confidence."]}, "run_times": {"this_property": ["Our DFT code, r²SCAN+rVV10 single point with Bader charges (24 atoms, 72 k-points, spin-polarised): 78 s on 16 vCPUs (AMD EPYC)."]}}